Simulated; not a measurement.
{"formula": "KLiBr2", "space_group": "Cmcm", "property": "orbital make-up of the electronic states", "method": {"name": "r²SCAN+rVV10, with Löwdin's projections of the states", "program": "our DFT code", "known_error": "In our tests on 61 crystals, our DFT code and VASP agreed within 0.05 eV on a centre and 1 point on a share nine times in ten, but another choice of orbitals often changes a share by 10 to 60% of itself, and typically moves a centre by 0.1 eV, or by 0.3 for an early metal's d and 0.7 for a metal's p."}, "notes": ["Our DFT code projects the states on free atoms' orbitals, made orthogonal by Löwdin's method, and our own script averages over energy, so counts and shares are approximate.", "A shell's centre is the mean energy of the middle 80% of its filled states, over all its element's atoms, and its marks are the means around their 10% and 90% points. Its count includes its share of the bonds, so a formally empty shell has one too.", "Energies are from the valence-band top, and states are counted down to −17 eV. A shell may have gaps between its marks, so its centre is a mean and needn't be a level. Weight in a distant band can pull a mark far out, and the centre too.", "The shares of the highest filled and the lowest empty state are means over any states that are degenerate with them. Those within 0.3 eV can differ, since a flatter band nearby can outweigh that state.", "These states are calculated without spin–orbit coupling, which would split Br 4p.", "The remaining notes are on the crystal's structure and ground state.", "The gap of a halide in r²SCAN+rVV10 is typically 25 to 35% too narrow, by our tests."], "caution": "Some of these results are doubtful; see the notes after them.", "values": {"filled_shells": {"K 3p": {"electrons_per_atom": 6.0, "centre_eV": -11.8, "lower_mark_eV": -11.9, "upper_mark_eV": -11.7}, "Br 4p": {"electrons_per_atom": 5.8, "centre_eV": -1.01, "lower_mark_eV": -1.9, "upper_mark_eV": -0.3}}, "shares_within_0.3_eV_of_the_valence_band_top_percent": {"Br 4p": 99, "the rest": 1}, "shares_within_0.3_eV_of_the_conduction_band_bottom_percent": {"Br 4p": 2, "the rest": 98}, "shares_of_the_highest_filled_state_percent": {"Br 4p": 100}, "shares_of_the_lowest_empty_state_percent": {"the rest": 100}}, "structure": {"cell": {"a": 4.252, "b": 14.448, "c": 7.454}, "sites": [["K", "4c", 0, 0.3798, 0.25], ["Li", "4c", 0, 0.1151, 0.25], ["Br", "4a", 0, 0, 0], ["Br", "4c", 0, 0.7074, 0.25]], "relaxed_in": "r²SCAN+rVV10", "starting_structure": "a calculated one, made by putting other elements into a structure from the Materials Project or the Crystallography Open Database and relaxing it with the learned potential PET-OMat"}, "ground_state": {"method": "r²SCAN+rVV10", "program": "our DFT code", "energy_above_hull_meV_per_atom": 9, "magnetic_order": "none"}, "notes_on_the_results": {"notes": ["The highest energy at which K 3p holds most of the states is −11.64 eV, and the next band begins 9.15 eV above that.", "The rest of the states lies in shells that aren't named, such as most elements' outer s, or in no orbital, as between the atoms. At the conduction-band bottom it is so large that the named shells are a poor description. Most metals' empty p shells aren't projected on, so their neighbours' counts and shares take in part of that weight.", "The remaining notes are on the crystal's structure and ground state.", "An estimate puts this formula's other structure higher. It rests on a stored DFT result in VASP's r²SCAN+rVV10, shifted by a fit to the scale of our DFT code's r²SCAN+rVV10. Only the shift depends on a structure that a learned potential relaxed."]}, "run_times": {"this_property": ["Our DFT code, r²SCAN+rVV10 single point with density of states (8 atoms, 144 k-points, 1,568-point k-mesh for the density of states): 11 s on 16 vCPUs (AMD EPYC)."]}}